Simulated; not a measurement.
{"formula": "HfZr2TiO", "space_group": "P4/mmm", "property": "plasma frequency and Fermi velocity", "method": {"name": "r²SCAN", "program": "The DFT code and BoltzTraP2 26.3.1", "known_error": "In our tests on 28 metals, its plasma frequencies missed the measured ones by 13% in the median and were mostly too high, most of all in the magnets Fe and FeSn, at 1.7 and 2.6 times the measured."}, "notes": ["BoltzTraP2 interpolated the bands from 216 irreducible k-points. The sums over the Fermi surface are at 300 K, without spin–orbit coupling. The plasma frequency is Drude's, unscreened. All electrons are taken to have one mean free path λ, which isn't calculated. Correlations that make electrons heavier are left out.", "These are the figures of the magnetic order that is given, and can change much with that order."], "caution": "The crystal's structure or ground state is in some doubt; see the notes after the results.", "values": {"plasma_frequency_eV": 4.5, "rms_fermi_velocity_1e5_m_per_s": 3.78, "resistivity_times_mean_free_path_1e-16_ohm_m2": 9.86, "lowest_plasma_frequency_eV": 4.19, "highest_plasma_frequency_eV": 4.66, "resistivity_times_mean_free_path_along_best_axis_1e-16_ohm_m2": 9.33, "resistivity_times_mean_free_path_along_worst_axis_1e-16_ohm_m2": 11.1, "spin_polarisation_of_current_percent": -2}, "structure": {"cell": {"a": 4.59, "c": 4.121}, "sites": [["Hf", "1a", 0, 0, 0], ["Zr", "2e", 0, 0.5, 0.5], ["Ti", "1c", 0.5, 0.5, 0], ["O", "1d", 0.5, 0.5, 0.5]], "relaxed_in": "r²SCAN", "starting_structure": "a calculated one from the Alexandria database"}, "ground_state": {"method": "r²SCAN", "program": "dft", "energy_above_hull_meV_per_atom": 76, "magnetic_order": "ferromagnetic", "kind_of_order_is_decided_in_this_method": false}, "notes_on_the_results": {"notes": ["The plasma frequency is 4.66 eV in the ab plane and 4.19 along c, with a root mean square of 4.50.", "The resistivity times λ is 9.33 × 10⁻¹⁶ Ω m² in the ab plane and 11.1 along c, with a harmonic mean of 9.86.", "The mean plasma frequency is 3.15 eV for the majority spin and 3.22 eV for the minority spin, which add in squares. In these sums the two spins have 0.50 and 0.44 states per eV and atom, with root-mean-square velocities of 3.62 and 3.96 × 10⁵ m/s. With one relaxation time, the current's spin polarisation is 2%, in favour of the minority spin.", "The remaining notes are on the crystal's structure and ground state.", "The magnetic order is undecided, since the lowest states are too close to rank with confidence. DFT often gives a metal weak moments that the real one lacks, so this one's may not be real.", "The moments vanish in a run with spin–orbit coupling, so the magnetic order that is given may exist only without it."]}, "run_times": {"this_property": ["r²SCAN single point with band energies (5 atoms, 972 k-points, bands at 90 k-points, spin-polarised): 30 s on 4 vCPUs (Intel Xeon).", "r²SCAN single point with band energies, 2 runs (5 atoms, 972 k-points, spin-polarised): 13 s (bands at 320 k-points) and 16 s (bands at 216 k-points) on 16 vCPUs (Intel Xeon).", "BoltzTraP2, band interpolation and Boltzmann transport, 2 runs (5 atoms, 12 bands): 8 s (216 irreducible k-points) and 9 s (90 irreducible k-points) on 4 vCPUs (AMD EPYC).", "Together these used 11 vCPU-minutes."]}}